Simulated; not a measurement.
{"formula": "CsSrFeF6", "space_group": "Imma", "property": "orbital make-up of the electronic states", "method": {"name": "r²SCAN+U (U = 2.5 eV on Fe), with Löwdin's projections of the states", "program": "our DFT code", "known_error": "In our tests on eleven compounds of Cr to Ni, VASP's U, which acts on other orbitals than our DFT code's, gave the d states 1 to 9 points more of the valence edge, in one made the lowest empty state another band's, and moved the d states' centre up by up to 0.4 eV and the anion's p down by up to 0.6 in the five where those were compared, while another choice of orbitals often changes a share by 10 to 60% of itself."}, "notes": ["Our DFT code projects the states on free atoms' orbitals, made orthogonal by Löwdin's method, and our own script averages over energy, so counts and shares are approximate.", "A shell's centre is the mean energy of the middle 80% of its filled states, over all its element's atoms, and its marks are the means around their 10% and 90% points. Its count includes its share of the bonds, so a formally empty shell has one too.", "What a shell has below the lowest energy that is counted, as in the 2s bands of N, O and F, is left out, so its count can be short.", "Energies are from the valence-band top, and states are counted down to −12 eV, or −17 for Cs 5p. A shell may have gaps between its marks, so its centre is a mean and needn't be a level. Weight in a distant band can pull a mark far out, and the centre too.", "The U lowers the filled states of the shell that it acts on and raises the empty ones, so these figures depend on its size.", "The shares of the highest filled and the lowest empty state are means over any states that are degenerate with them. Those within 0.3 eV can differ, since a flatter band nearby can outweigh that state.", "The rest of the states lies in shells that aren't named, such as most elements' outer s, or in no orbital, as between the atoms. Most metals' empty p shells aren't projected on, so their neighbours' counts and shares take in part of that weight.", "The empty d shell of Sr is projected on for the shares, and not for the counts.", "The empty d shell of Cs isn't projected on, so the other atoms' shares take in part of that weight.", "The d shell of Sr is wide enough to take in part of the neighbours' states, so its weight in the filled states can be too high.", "These states are calculated without spin–orbit coupling, which would split Cs 5p.", "The remaining notes are on the crystal's structure and ground state.", "In our tests on five chlorides and bromides, the gap in r²SCAN with a U was up to 1.5 eV too narrow. We have tested no fluoride, whose gap may be several eV too narrow.", "r²SCAN+U can choose the wrong magnetic order, or give one to a crystal that really has none."], "values": {"filled_shells": {"Cs 5p": {"electrons_per_atom": 6.0, "centre_eV": -4.91, "lower_mark_eV": -5.1, "upper_mark_eV": -3.9}, "Fe 3d": {"electrons_per_atom": 5.5, "centre_eV": -5.25, "lower_mark_eV": -6.6, "upper_mark_eV": -1.4}, "F 2p": {"electrons_per_atom": 5.7, "centre_eV": -2.06, "lower_mark_eV": -4.3, "upper_mark_eV": -1.0}}, "shares_within_0.3_eV_of_the_valence_band_top_percent": {"F 2p": 72, "Fe 3d": 25, "Sr 4d": 1, "the rest": 2}, "shares_within_0.3_eV_of_the_conduction_band_bottom_percent": {"Fe 3d": 92, "F 2p": 8, "the rest": 1}, "shares_of_the_highest_filled_state_percent": {"F 2p": 73, "Fe 3d": 25, "the rest": 2}, "shares_of_the_lowest_empty_state_percent": {"Fe 3d": 93, "F 2p": 6, "the rest": 1}}, "structure": {"cell": {"a": 7.631, "b": 8.113, "c": 10.364}, "sites": [["Cs", "4e", 0, 0.25, 0.5992], ["Sr", "4a", 0, 0, 0], ["Fe", "4c", 0.25, 0.25, 0.25], ["F", "4e", 0, 0.25, 0.1993], ["F", "4e", 0, 0.25, 0.8857], ["F", "16j", 0.2256, 0.0828, 0.3796]], "relaxed_in": "r²SCAN+U (U = 2.5 eV on Fe)", "starting_structure": "a calculated one from the Alexandria database"}, "ground_state": {"method": "r²SCAN+U", "program": "our DFT code", "energy_above_hull_meV_per_atom": 29, "magnetic_order": "antiferromagnetic"}, "notes_on_the_results": {"notes": ["The highest energy at which Cs 5p holds most of the states is −4.71 eV, with no empty range between that and the next filled states."]}, "run_times": {"this_property": ["Our DFT code, r²SCAN+U single point with density of states, 2 runs (18 atoms, 5×5×5 k-mesh, 10×10×10 k-mesh for the density of states, spin-polarised): 2.1 to 3.3 min each on 16 vCPUs (Intel Xeon).", "Of these, the runs added for the analysis of the shells (methods run: r²SCAN+U) used 53 vCPU-minutes.", "Of these, the runs added for the analysis of the band edges (methods run: r²SCAN+U) used 34 vCPU-minutes.", "A calculation may also rest on runs that weren't added for it."]}}